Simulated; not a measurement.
{"title": "Cd dissolved in C49 TiSi₂", "series": ["Cd in silicides, between the sites", "Cd in silicides, on a metal's site", "Cd in silicides, on a non-metal's site", "Guests in C49 TiSi₂, between the sites", "Guests in C49 TiSi₂, on the Si site", "Guests in C49 TiSi₂, on the Ti site"], "method": "Plane-wave PAW DFT in our DFT code, in a neutral periodic cell of the ideal crystal, of fixed size, at 0 K, with no zero-point energy or spin–orbit coupling. The learned potential PET-OMat-S 1.0 proposed starting structures, and gives none of the values. r²SCAN relaxed them with quicker settings: a 2×2×2 k-mesh, a smearing of 0.2 eV, coarser grids, larger cores for a host's late metals, and plane waves that fade out around 390 eV. r²SCAN's energies are single points at those structures, on a 5×5×5 mesh (interpolated from a coarser one) with that cutoff at 390 eV and a search for lower electronic and magnetic states, and are extrapolated from a smearing of 0.1 eV to none. PBEsol, RPBE and optB86b-vdW gave single points on the coarse mesh, with spin only where r²SCAN has moments and with those structures stretched to each one's own lattice, and take r²SCAN's correction for the mesh.", "definitions": "A solution energy is that of putting one guest atom in the crystal, and is positive where that costs energy. The guest comes from hexagonal close-packed Cd. A removed host atom goes to a reservoir at either of two limits. Each is where the host meets that pure element (hexagonal close-packed Ti; diamond-cubic Si) or, if that comes first, where the other element's vacancies cost nothing. Each method has its own limits, which are named as in r²SCAN. These are outer bounds, which ignore antisites, the host's other compounds and any that the guest would form. A relaxation volume is by how much the defect would swell the crystal at a fixed shape (which the bulk modulus also assumes), from the cell's pressure. The strain energy is roughly what that swelling would take off the solution energy, and hasn't been taken off. A route's highest saddle includes the making of any vacancy, and so is its activation energy in equilibrium, along its easiest direction. Routes and sites that aren't listed aren't compared, and may be lower.", "known_errors": "These solution energies haven't been checked against measurements. Interstitials' barriers in compounds haven't been checked against measurements. In compounds, activation energies were on average 51% off the measured ones, and 9 of 10 were too high. That misses our mark for the values. In tests, a final mesh 1.6 times as dense moved 9 solution energies by 0.03 eV on average (0.9% of their size, and 0.06 eV at most). Cells of twice the size moved 15 solution energies by 0.05 eV on average (1.4% of their size, and 0.19 eV at most). VASP in our DFT code's place moved 9 solution energies by 0.01 eV on average (0.3% of their size, and 0.03 eV at most).", "host": {"name": "C49 TiSi₂", "structure": "ZrSi₂ type (C49)", "space_group": "Cmcm (63)", "r²SCAN lattice constants, Å": [3.527, 13.514, 3.565], "r²SCAN bulk modulus, GPa": 139, "supercell": "120 sites, at least 13.2 Å from their images", "formation energy, eV per atom": {"r²SCAN": -0.55, "PBEsol": -0.67, "RPBE": -0.52, "optB86b-vdW": -0.57}, "r²SCAN mean Bader charges, e": {"Ti": 1.25, "Si": -0.62}, "r²SCAN chemical potentials, in eV from the pure elements'": {"Ti-rich (where Si vacancies cost nothing)": {"Ti": -0.25, "Si": -0.71}, "Si-rich": {"Ti": -1.66, "Si": 0.0}}}, "sites": {"on the Ti site": {"solution energy, eV": {"against pure Ti": {"r²SCAN": 5.43, "PBEsol": 5.23, "RPBE": 5.0, "optB86b-vdW": 5.09}, "Ti-rich (where Si vacancies cost nothing)": {"r²SCAN": 5.18, "PBEsol": 5.23, "RPBE": 4.8, "optB86b-vdW": 5.09}, "Si-rich": {"r²SCAN": 3.77, "PBEsol": 3.22, "RPBE": 3.43, "optB86b-vdW": 3.4}}, "agreement": "r²SCAN, PBEsol, RPBE and optB86b-vdW put its value against pure Ti from 5.00 to 5.43 eV, a spread of 8% of r²SCAN's value.", "in r²SCAN": {"guest's nearest atoms' distances, Å": {"Si": [2.66, 2.66, 2.67, 2.67, 2.76, 2.77, 2.78, 2.78, 2.86, 2.86], "Ti": [3.29, 3.3]}, "guest's Bader charge, e": 0.45, "guest's Bader volume, Å³": 14.5, "guest's moment, μB": 0.0, "relaxation volume, Å³": 12.2, "those distances in the perfect crystal, Å": {"Si": [2.58, 2.58, 2.58, 2.58, 2.66, 2.66, 2.66, 2.66, 2.81, 2.81], "Ti": [3.31, 3.31]}, "guest's distance from the site, Å": 0.03, "largest move of a host atom, Å": 0.1, "strain energy of the fixed cell, eV": 0.04, "atoms around the guest (x y z from it, Å)": "Si 1.84 0.64 1.81; Si -1.84 0.63 1.81; Si 1.83 0.63 -1.83; Si -1.84 0.63 -1.83; Si 0.00 -2.07 1.82; Si 0.00 -2.06 -1.84; Si 1.82 -2.09 -0.01; Si -1.83 -2.09 -0.01; Si -1.81 2.21 -0.01; Si 1.81 2.21 -0.01; Ti 0.00 2.77 1.77; Ti 0.00 2.77 -1.80"}}, "on the Si site": {"solution energy, eV": {"against pure Si": {"r²SCAN": 1.24, "PBEsol": 1.37, "RPBE": 1.31, "optB86b-vdW": 1.22}, "Ti-rich (where Si vacancies cost nothing)": {"r²SCAN": 0.53, "PBEsol": 0.36, "RPBE": 0.62, "optB86b-vdW": 0.38}, "Si-rich": {"r²SCAN": 1.24, "PBEsol": 1.37, "RPBE": 1.31, "optB86b-vdW": 1.22}}, "agreement": "r²SCAN, PBEsol, RPBE and optB86b-vdW put its value against pure Si from 1.22 to 1.37 eV, a spread of 12% of r²SCAN's value.", "in r²SCAN": {"guest's nearest atoms' distances, Å": {"Si": [2.58, 2.58, 2.58, 2.58, 3.07, 3.07, 3.12, 3.12], "Ti": [2.77, 2.77, 2.77, 2.77]}, "guest's Bader charge, e": -0.21, "guest's Bader volume, Å³": 16.5, "guest's moment, μB": 0.0, "relaxation volume, Å³": 8.3, "those distances in the perfect crystal, Å": {"Si": [2.51, 2.51, 2.51, 2.51, 3.13, 3.13, 3.15, 3.15], "Ti": [2.66, 2.66, 2.66, 2.66]}, "guest's distance from the site, Å": 0.01, "largest move of a host atom, Å": 0.11, "strain energy of the fixed cell, eV": 0.02, "atoms around the guest (x y z from it, Å)": "Si 1.82 0.02 1.83; Si 1.82 0.02 -1.84; Si -1.82 0.02 -1.83; Si -1.82 0.02 1.84; Ti 0.00 -2.04 1.87; Ti -1.84 2.06 0.00; Ti 0.00 -2.04 -1.87; Ti 1.84 2.07 0.00; Si -1.73 -2.54 0.00; Si 1.73 -2.54 0.00; Si 0.00 2.57 1.77; Si 0.00 2.57 -1.77", "each Wyckoff site's energy over the lowest, with the quicker settings, eV": [["4c", 0.27], ["4c", 0.0]]}}, "added, as an interstitial": {"solution energy, eV": {"r²SCAN": 5.69, "PBEsol": 5.66, "RPBE": 5.47, "optB86b-vdW": 5.54}, "agreement": "r²SCAN, PBEsol, RPBE and optB86b-vdW put it from 5.47 to 5.69 eV, a spread of 4% of r²SCAN's value.", "in r²SCAN": {"form": "The guest is on a site of Si, 0.04 Å from its centre. An atom of Si (4.1 Å from the guest) lies off the sites, 2.21 Å from an atom of Si.", "guest's nearest atoms' distances, Å": {"Si": [2.5, 2.55, 2.58, 2.6, 3.04, 3.12, 3.13, 3.14], "Ti": [2.75, 2.76, 2.8, 2.81]}, "guest's moment, μB": 0.0, "relaxation volume, Å³": 28.3, "atoms around the guest (x y z from it, Å)": "Si -1.93 0.17 -1.58; Si 1.79 0.02 1.82; Si 1.84 0.05 -1.80; Si -1.85 0.02 1.83; Ti -0.05 -2.04 1.85; Ti 1.82 2.07 -0.01; Ti -0.09 -2.02 -1.94; Ti -1.88 2.10 0.02; Si 1.67 -2.53 -0.03; Si -0.02 2.58 1.76; Si -1.77 -2.58 -0.03; Si -0.03 2.59 -1.78", "strain energy of the fixed cell, eV": 0.2}}}, "compared": {"Ti-rich (where Si vacancies cost nothing)": {"lowest of these sites": {"r²SCAN": "Si site", "PBEsol": "Si site", "RPBE": "Si site", "optB86b-vdW": "Si site"}, "each route's highest saddle over the guest on its lowest site, eV": {"as an interstitial": {"r²SCAN": 6.53, "PBEsol": 6.64, "RPBE": 6.17, "optB86b-vdW": 6.47}, "by Si vacancies": {"r²SCAN": 0.86, "PBEsol": 0.77, "RPBE": 0.69, "optB86b-vdW": 0.65}}, "lowest of these routes": {"r²SCAN": "by Si vacancies", "PBEsol": "by Si vacancies", "RPBE": "by Si vacancies", "optB86b-vdW": "by Si vacancies"}}, "Si-rich": {"lowest of these sites": {"r²SCAN": "Si site", "PBEsol": "Si site", "RPBE": "Si site", "optB86b-vdW": "Si site"}, "each route's highest saddle over the guest on its lowest site, eV": {"as an interstitial": {"r²SCAN": 5.83, "PBEsol": 5.63, "RPBE": 5.48, "optB86b-vdW": 5.62}, "by Si vacancies": {"r²SCAN": 1.57, "PBEsol": 1.78, "RPBE": 1.38, "optB86b-vdW": 1.49}}, "lowest of these routes": {"r²SCAN": "by Si vacancies", "PBEsol": "by Si vacancies", "RPBE": "by Si vacancies", "optB86b-vdW": "by Si vacancies"}}}, "run_times": ["r²SCAN relaxation of the perfect supercell, in our DFT code (120 atoms): 64 s on 16 vCPUs (AMD EPYC).", "r²SCAN single points at the full cutoff, on the fine mesh with a search for lower electronic states, and on the coarse mesh, in our DFT code, 13 runs (120 to 121 atoms): 25 to 45 s each on one H100.", "single points in PBEsol, RPBE, optB86b-vdW, in our DFT code, 4 runs (120 to 121 atoms): 11 to 49 s each on one H100.", "relaxations of a reference crystal or molecule in each functional, in our DFT code, 8 runs (2 to 8 atoms): 5 to 69 s each on 8 vCPUs (AMD EPYC, AMD EPYC 9755, Intel Xeon 6975P-C).", "a search for single sites' forms with the learned potential PET-OMat-S 1.0, which only proposes structures, 2 runs (120 atoms): 67 to 124 s each on 4 vCPUs (AMD EPYC).", "r²SCAN relaxations of one site, in our DFT code, 2 runs (120 atoms): 79 to 157 s each on 8 vCPUs (AMD EPYC 9755).", "a search for forms and paths with the learned potential PET-OMat-S 1.0, which only proposes structures, 2 runs (121 atoms): 1,059 to 1,111 s each on 8 vCPUs (Intel Xeon).", "a stretch of the search for the lowest path, which is many r²SCAN relaxations and elastic bands, in our DFT code (121 atoms): 329 s on one H100."]}